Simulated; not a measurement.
{"formula": "Ag2GaSbSe4", "space_group": "I-4", "property": "large polarons", "method": {"name": "r²SCAN+rVV10, by Fröhlich's model and Feynman's solution of it, from the band masses, the Born charges and the vibrations at Γ, with the response to a field in r²SCAN", "program": "dft", "known_error": "In our tests on six simple semiconductors and halides, the electrons' coupling lay within 20% of the value that follows from measurements in five (listed by Devreese, arXiv:cond-mat/0004497) and was half of it in CuCl (whose measured phonon we took from memory), and holes, edges of d or f bands and compounds of Pb, Bi or Po weren't tested."}, "notes": ["Spin–orbit coupling is left out. Where an edge is made of the levels of Sb or Se, other than s levels, it can change that carrier's mass severalfold, and the other values change with the mass.", "Masses are in electron masses, at the polar phonons' energy from each band edge, and α is the Fröhlich coupling. The model leaves out short-range forces, which can trap a carrier whatever its α.", "Here k is in the reciprocal vectors of the cell that is given.", "The remaining notes are on the crystal's structure and ground state.", "r²SCAN+rVV10 puts Cu's and Ag's filled d levels too high, so such a compound's gap is typically 0.6 to 1.1 eV too narrow, and can close."], "caution": "Some of these results are doubtful; see the notes after them.", "values": {"electron_frohlich_coupling": null, "electron_polaron_binding_meV": null, "electron_polaron_mass_m_e": null, "hole_frohlich_coupling": null, "hole_polaron_binding_meV": null, "hole_polaron_mass_m_e": null, "mean_longitudinal_polar_phonon_meV": null}, "structure": {"cell": {"a": 6.054, "c": 11.974}, "sites": [["Ag", "2a", 0, 0, 0], ["Ag", "2c", 0, 0.5, 0.25], ["Ga", "2b", 0, 0, 0.5], ["Sb", "2d", 0, 0.5, 0.75], ["Se", "8g", 0.2224, 0.2441, 0.3869]], "relaxed_in": "r²SCAN+rVV10", "starting_structure": "a calculated one from the Alexandria database"}, "ground_state": {"method": "r²SCAN+rVV10", "program": "dft", "energy_above_hull_meV_per_atom": 125, "magnetic_order": "none"}, "notes_on_the_results": {"notes": ["A vibration at Γ is too near zero to tell whether the crystal would distort. It lies at 19i cm⁻¹, and its kinetic energy is 52% Ag and 39% Se.", "ε∞ is 9.31. What follows is for the undistorted crystal, and leaves out any vibration that stays imaginary with the long wave's own field. By the others, 1/ε∞ − 1/ε₀, as a mean over directions, is 0.0401. The longitudinal polar modes that screen most lie between 7 and 30 meV. One mean stands for them only roughly. Of all this, only ε∞ counts as a value.", "Electrons, at the zone-boundary point k = (0.5, 0.5, 0): the conductivity mass is 0.46, and α uses ⟨√m⟩² = 0.49. Summed over the polar modes, α is 0.75, and with a mean phonon of 20 meV the length √(ħ/2mω) is 19.8 Å. The polaron is bound by 15.1 meV, and its mass is 0.53. Another valley at a point near k = (0.01, 0.13, 1), 0.14 eV further from the gap, is left out. None of these numbers for the electrons counts as a value, since the crystal may distort.", "Holes, at a point near k = (0.05, 0.34, 0): the conductivity mass is 0.67, and α uses ⟨√m⟩² = 0.69. Summed over the polar modes, α is 0.89, and with a mean phonon of 20 meV the length √(ħ/2mω) is 16.5 Å. The polaron is bound by 18.2 meV, and its mass is 0.79. None of these numbers for the holes counts as a value, since the crystal may distort.", "With so narrow a calculated gap, ε∞ and a light band's mass can be far off, and the polarons' values with them."]}, "run_times": {"this_property": ["r²SCAN+rVV10 finite-difference Γ-point phonons with their ground state, 2 runs (8 atoms): 1.8 min (5×5×5 k-mesh) and 6.6 min (432 k-points) on 16 vCPUs (Intel Xeon).", "r²SCAN DFPT permittivity and Born charges with their ground state (8 atoms, 5×5×5 k-mesh, further k-points of its own for the field's response): 52 s on 16 vCPUs (Intel Xeon).", "r²SCAN+rVV10 single point with band energies, 2 runs (8 atoms, 4×4×4 k-mesh): 12 s (bands at 91 k-points) and 33 s (bands at 197 k-points) on 16 vCPUs (Intel Xeon).", "r²SCAN+rVV10 single point with band energies, 4 runs (8 atoms, 4×4×4 k-mesh): from 9 s (bands at 1 k-point) to 29 s (bands at 25 k-points) on 4 vCPUs (Intel Xeon), summing to 77 s.", "Together these used 2.8 vCPU-hours."]}}